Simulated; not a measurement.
{"formula": "Zr3Ta2C5", "space_group": "R-3m", "property": "phonon spectrum", "method": {"name": "harmonic phonons by finite displacements in r²SCAN", "program": "The DFT code for the forces and phonopy 4.13 for the interpolation, with our own scripts for the force constants and sums", "known_error": "In our tests on crystals that r²SCAN makes metals without moments, the entropy at 298 K was typically 2% from the measured one and at worst 13% too low (13 crystals), the highest optical frequency at Γ, without any longitudinal shift, typically 4% and at worst 14% (14), and the zone's boundary wasn't tested."}, "notes": ["The force constants are from frozen waves at 8 distinct wavevectors, on a superlattice that is at least 12 Å across.", "The electrons are smeared by 0.15 eV, which weakens any anomaly that comes from the Fermi surface.", "The sums over the modes are given whether or not the crystal survives to each temperature, and leave out anharmonicity, thermal expansion and the electrons' part.", "The k-points can move a metal's low modes far: in our tests a denser mesh raised one by half in one metal, and made a large imaginary one real in another.", "An instability that the Fermi surface causes between the calculated wavevectors could be missed, as could a weak one to a uniform strain.", "The Debye temperature is that of a Debye spectrum with the same mean frequency, and can lie far from the usual one, which rests on the sound waves.", "The dispersion's lines are in the reciprocal axes of the conventional cell, and run from Γ up to the wave that doubles the primitive cell. A point with * is interpolated, which is least sure for the lowest branches, and can make a real mode imaginary.", "Wavevectors q are in the reciprocal axes of the conventional cell.", "The values leave out spin–orbit coupling."], "values": {"has_imaginary_modes": false, "highest_frequency_cm-1": 698, "optical_frequencies_at_gamma_cm-1": [80, 80, 109, 109, 136, 136, 140, 161, 161, 171, 249, 289, 488, 488, 497, 497, 512, 516, 516, 538, 562, 562, 568, 569, 569, 671, 671], "frequencies_at_zone_boundary_cm-1": {"q = (0, 0, 3/2)": [53, 53, 57, 57, 85, 91, 106, 106, 135, 135, 163, 163, 187, 226, 300, 492, 492, 494, 494, 517, 517, 523, 534, 556, 556, 574, 574, 580, 626, 698], "q = (1/2, 0, 1/2)": [117, 121, 129, 137, 175, 179, 198, 202, 210, 216, 219, 220, 280, 286, 320, 527, 527, 537, 538, 542, 551, 559, 562, 570, 571, 572, 582, 624, 645, 692], "q = (0, 1/2, 1)": [117, 121, 130, 135, 174, 177, 202, 203, 206, 209, 216, 226, 278, 291, 318, 526, 526, 534, 542, 546, 547, 559, 560, 564, 571, 573, 585, 606, 675, 678]}, "dispersion_cm-1": {"(ζ, 0, 0)": {"ζ = 0": [0, 0, 0, 80, 80, 109, 109, 136, 136, 140, 161, 161, 171, 249, 289, 488, 488, 497, 497, 512, 516, 516, 538, 562, 562, 568, 569, 569, 671, 671], "ζ = 3/4": [96, 100, 111, 116, 131, 142, 152, 174, 185, 190, 204, 218, 225, 242, 268, 505, 505, 508, 509, 524, 525, 536, 556, 561, 570, 575, 585, 612, 621, 640], "ζ = 3/2": [117, 121, 130, 135, 174, 177, 202, 203, 206, 209, 216, 226, 278, 291, 318, 526, 526, 534, 542, 546, 547, 559, 560, 564, 571, 573, 585, 606, 675, 678]}, "(ζ, ζ, 0)": {"ζ = 0": [0, 0, 0, 80, 80, 109, 109, 136, 136, 140, 161, 161, 171, 249, 289, 488, 488, 497, 497, 512, 516, 516, 538, 562, 562, 568, 569, 569, 671, 671], "ζ = 1/3*": [135, 139, 139, 141, 144, 151, 210, 211, 214, 244, 250, 250, 259, 261, 287, 534, 542, 548, 555, 558, 563, 566, 569, 573, 576, 593, 617, 617, 626, 627], "ζ = 1/2": [117, 121, 130, 135, 174, 177, 202, 203, 206, 209, 216, 226, 278, 291, 318, 526, 526, 534, 542, 546, 547, 559, 560, 564, 571, 573, 585, 606, 675, 678]}, "(0, 0, ζ)": {"ζ = 0": [0, 0, 0, 80, 80, 109, 109, 136, 136, 140, 161, 161, 171, 249, 289, 488, 488, 497, 497, 512, 516, 516, 538, 562, 562, 568, 569, 569, 671, 671], "ζ = 3/4*": [29, 29, 46, 74, 74, 108, 108, 123, 136, 136, 162, 162, 179, 238, 295, 489, 489, 496, 496, 516, 517, 517, 537, 558, 558, 572, 572, 572, 644, 691], "ζ = 3/2": [53, 53, 57, 57, 85, 91, 106, 106, 135, 135, 163, 163, 187, 226, 300, 492, 492, 494, 494, 517, 517, 523, 534, 556, 556, 574, 574, 580, 626, 698]}}, "density_of_states": {"bin_width_cm-1": 40, "percent_of_modes": [0, 1, 7, 11, 9, 12, 6, 3, 0, 0, 0, 0, 8, 16, 15, 7, 3, 0]}, "mean_frequency_cm-1": 374, "mean_frequency_by_element_cm-1": {"Zr": 219, "Ta": 139, "C": 561}, "debye_temperature_of_the_mean_frequency_K": 717, "widest_gap_cm-1": 167, "branch_groups": [{"branches": 15, "range_cm-1": [0, 320], "kinetic_energy_percent": {"Zr": 59, "Ta": 40}}, {"branches": 15, "range_cm-1": [487, 698], "kinetic_energy_percent": {"C": 99}}], "zero_point_energy_meV_per_atom": 69.5, "vibrational_free_energy_meV_per_atom": {"50 K": 69, "100 K": 68, "200 K": 60, "298 K": 44, "600 K": -39, "1000 K": -203}, "vibrational_entropy_J_per_K_mol_atoms": {"50 K": 0.9, "100 K": 4.4, "200 K": 11.8, "298 K": 18.4, "600 K": 33.2, "1000 K": 45.3}, "isochoric_heat_capacity_J_per_K_mol_atoms": {"50 K": 2.6, "100 K": 7.5, "200 K": 14.4, "298 K": 18.6, "600 K": 23.0, "1000 K": 24.2}, "isochoric_specific_heat_at_298_K_J_per_g_K": 0.267, "mean_on_site_force_constant_N_per_m": {"Zr": 277, "Ta": 230, "C": 225}, "rms_displacement_along_one_axis_at_298_K_Å": {"Zr": 0.049, "Ta": 0.053, "C": 0.059}, "rms_displacement_along_one_axis_at_0_K_Å": {"Zr": 0.03, "Ta": 0.027, "C": 0.051}, "rms_displacement_by_axis_at_298_K_Å": {"Zr": {"c": 0.051, "perpendicular to c": 0.049}, "Ta": {"c": 0.049, "perpendicular to c": 0.055}, "C": {"c": 0.058, "perpendicular to c": 0.059}}}, "structure": {"cell": {"a": 3.25, "c": 39.999}, "sites": [["Zr", "3a", 0, 0, 0], ["Zr", "6c", 0, 0, 0.2008], ["Ta", "6c", 0, 0, 0.3995], ["C", "3b", 0, 0, 0.5], ["C", "6c", 0, 0, 0.0972], ["C", "6c", 0, 0, 0.2984]], "relaxed_in": "r²SCAN", "starting_structure": "a calculated one, made by putting other elements into a structure from the Materials Project or the Crystallography Open Database and relaxing it with the learned potential PET-OMat"}, "ground_state": {"method": "r²SCAN", "program": "dft", "energy_above_hull_meV_per_atom": 6, "magnetic_order": "none"}, "notes_on_the_results": {"notes": ["The zone's boundary is listed only where a wave doubles the cell. The softest mode there has 72% of its kinetic energy on Ta and 22% on Zr, and moves the atoms mostly perpendicular to c."]}, "run_times": {"this_property": ["r²SCAN single point (10 atoms, 1,024 k-points): 61 s on 4 vCPUs (Intel Xeon).", "r²SCAN single point, 75 runs: from 21 s (10 atoms, 1,024 k-points) to 6.0 min (40 atoms, 256 k-points) on 16 vCPUs, summing to 3.1 h.", "phonopy, phonon spectrum and thermal properties from given force constants (10 atoms): 2 s on 4 vCPUs (AMD EPYC).", "phonopy, phonon density of states from given force constants (10 atoms): 2 s on 4 vCPUs (AMD EPYC).", "phonopy, phonon dispersion from given force constants (10 atoms): 2 s on 4 vCPUs (AMD EPYC).", "Together these used 50 vCPU-hours."]}}